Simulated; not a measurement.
{"material": "amorphous Hf₀.₆Si₀.₄O₂ on GaSb", "family": "amorphous insulators on silicon, germanium and other cubic channels", "design": {"channel": "GaSb", "host": "Hf", "guest": "Si", "share": 0.4, "nitrogen": 0}, "what": "one periodic stack of amorphous Hf₀.₆Si₀.₄O₂ and GaSb(001), with two interfaces", "formula": "Ga48Hf32O118Sb40Si21", "method": "A stack is periodic, with two abrupt interfaces on GaSb(001), and has no native oxide, interlayer, hydrogen or fixed charge. Both of the channel's faces end in Ga. The insulator has just enough extra anions to take the electrons of the faces' cut bonds. The insulator was melted and quenched between the faces by the learned potential PET-MAD, with every mass set to 25 u, under restraints that keep the channel whole, its back bonds free of anions, the anions apart and the film unpolarised. Then r²SCAN relaxed it for up to about eight steps at one k-point, with the channel's inner planes held, and lined up the two sides by the potentials at their atoms. The insulator's edges are medians over 6 cells of the glass alone, which PET-MAD quenched and r²SCAN relaxed. They are from PBE0 with 1/ε∞ of exact exchange, in one snapshot of PET-MAD's zero-point and 300 K vibrations. The channel's edges are HSE06's at r²SCAN's lattice, with the valence edge raised as spin–orbit coupling raises r²SCAN's. The code is our DFT code, but for the channel's lattice and spin–orbit shift and the glass's ε∞, which are VASP's.", "check_against_measurements": {"summary": "This method failed its check, against internal photoemission from one group on 12 channels and photoemission from seven groups on silicon. Between channels, a change in the insulator's conduction edge over the channel's valence edge was 0.68 eV off (root mean square), where 0.5 was allowed and predicting no change gives 0.70. A change of insulator was 0.69 eV off for electrons, against 0.64, and 0.87 for holes, against 0.92. Without silica, both were about twice as far off as predicting no change. Against internal photoemission, the conduction edges of insulators other than silica lay 0.5 eV too low on silicon, on average, and 0.5 eV too high on germanium. Barriers for holes were 0.7 eV too high on average, and Al₂O₃'s and HfO₂'s on silicon 0.9 to 2.3 eV too high. Nine of the alloy channels weren't compared, SiGe among them. The channel's gap, which the barrier for electrons subtracts, is unchecked, as are the density, the permittivity and the bonds.", "properties": {}}, "caveats": ["The potential feels no long-range field, and it sets where the ions near the interface end up, and so the interface's dipole. Melting eight pairs again in r²SCAN moved their mean barriers by up to 0.7 eV, and the standard errors leave that out.", "A stack has a gap if r²SCAN gives it over 0.3 eV at its one k-point. The others are averaged in, and the mean is unsound if they are the majority.", "By our own rule, a cell is partly crystallised if its cations' strongest Bragg peak is over half a perfect crystal's. Glassy ones have 0.15 to 0.4 of it, and some lie between.", "The hybrid's gaps of these glasses can miss those of real films by about 2 eV either way. Silica's is 9.9 eV against a measured 8.9 (Afanas'ev and Stesmans, 2000)."], "this_stack": {"electron_barrier_ev": 3.313, "hole_barrier_ev": 3.544, "r2scan_gap_at_one_k_point_ev": 1.062}, "mean_of_all_stacks": {"electron_barrier_ev": 2.947, "hole_barrier_ev": 3.909, "percent_with_a_gap": 100.0}, "partly_crystallised": false, "strongest_bragg_peak_of_the_cations": 0.215, "mean_atom_of_the_channel_faces": {"bonds_to_insulator_anions": 1.812, "bonds_to_insulator_cations": 0.0, "bonds_along_the_face": 0.0, "share_with_under_four_bonds": 0.188}, "largest_force_left_ev_angstrom": 0.135, "quench_ps": 13.8, "structure_from_learned_potential": {"lattice_angstrom": [[12.272, 0.0, 0.0], [0.0, 12.272, 0.0], [0.0, 0.0, 34.897]], "sites_fractional": [["Ga", 0.9865, 0.9874, 0.4338], ["Ga", 0.2462, 0.2358, 0.4388], ["Ga", 0.0271, 0.5198, 0.4407], ["Ga", 0.2245, 0.7189, 0.4444], ["Ga", 0.5309, 0.0139, 0.4439], ["Ga", 0.7034, 0.2359, 0.4457], ["Ga", 0.5304, 0.517, 0.4262], ["Ga", 0.7437, 0.7221, 0.4358], ["Sb", 0.1274, 0.3726, 0.3979], ["Sb", 0.3794, 0.1143, 0.398], ["Sb", 0.1291, 0.8674, 0.3974], ["Sb", 0.3692, 0.6272, 0.3961], ["Sb", 0.631, 0.3648, 0.39], ["Sb", 0.865, 0.1348, 0.4009], ["Sb", 0.6307, 0.8741, 0.3978], ["Sb", 0.8872, 0.6197, 0.3941], ["Ga", 0.9965, 0.2481, 0.3535], ["Ga", 0.2495, 0.9988, 0.3524], ["Ga", 0.0015, 0.7519, 0.351], ["Ga", 0.2508, 0.4986, 0.3519], ["Ga", 0.4935, 0.2443, 0.3511], ["Ga", 0.7516, 0.0016, 0.3533], ["Ga", 0.4997, 0.7529, 0.3531], ["Ga", 0.7544, 0.5008, 0.3507], ["Sb", 0.125, 0.125, 0.3077], ["Sb", 0.375, 0.375, 0.3077], ["Sb", 0.125, 0.625, 0.3077], ["Sb", 0.375, 0.875, 0.3077], ["Sb", 0.625, 0.125, 0.3077], ["Sb", 0.875, 0.375, 0.3077], ["Sb", 0.625, 0.625, 0.3077], ["Sb", 0.875, 0.875, 0.3077], ["Ga", 0.0, 0.0, 0.2637], ["Ga", 0.25, 0.25, 0.2637], ["Ga", 0.0, 0.5, 0.2637], ["Ga", 0.25, 0.75, 0.2637], ["Ga", 0.5, 0.0, 0.2637], ["Ga", 0.75, 0.25, 0.2637], ["Ga", 0.5, 0.5, 0.2637], ["Ga", 0.75, 0.75, 0.2637], ["Sb", 0.125, 0.375, 0.2198], ["Sb", 0.375, 0.125, 0.2198], ["Sb", 0.125, 0.875, 0.2198], ["Sb", 0.375, 0.625, 0.2198], ["Sb", 0.625, 0.375, 0.2198], ["Sb", 0.875, 0.125, 0.2198], ["Sb", 0.625, 0.875, 0.2198], ["Sb", 0.875, 0.625, 0.2198], ["Ga", 0.0, 0.25, 0.1758], ["Ga", 0.25, 0.0, 0.1758], ["Ga", 0.0, 0.75, 0.1758], ["Ga", 0.25, 0.5, 0.1758], ["Ga", 0.5, 0.25, 0.1758], ["Ga", 0.75, 0.0, 0.1758], ["Ga", 0.5, 0.75, 0.1758], ["Ga", 0.75, 0.5, 0.1758], ["Sb", 0.125, 0.125, 0.1319], ["Sb", 0.375, 0.375, 0.1319], ["Sb", 0.125, 0.625, 0.1319], ["Sb", 0.375, 0.875, 0.1319], ["Sb", 0.625, 0.125, 0.1319], ["Sb", 0.875, 0.375, 0.1319], ["Sb", 0.625, 0.625, 0.1319], ["Sb", 0.875, 0.875, 0.1319], ["Ga", 0.0023, 0.9933, 0.0869], ["Ga", 0.2514, 0.2496, 0.0872], ["Ga", 0.0099, 0.4886, 0.0859], ["Ga", 0.2452, 0.7544, 0.088], ["Ga", 0.508, 0.9903, 0.0853], ["Ga", 0.7586, 0.2428, 0.0878], ["Ga", 0.5026, 0.499, 0.0902], ["Ga", 0.7531, 0.7493, 0.0854], ["Sb", 0.1361, 0.3676, 0.0391], ["Sb", 0.3722, 0.1174, 0.0438], ["Sb", 0.1183, 0.8679, 0.0385], ["Sb", 0.3832, 0.6341, 0.0514], ["Sb", 0.6213, 0.3643, 0.0478], ["Sb", 0.88, 0.1145, 0.0429], ["Sb", 0.6344, 0.87, 0.0374], ["Sb", 0.885, 0.6168, 0.0413], ["Ga", 0.0129, 0.224, 0.9975], ["Ga", 0.2165, 0.0308, 0.9998], ["Ga", 0.9972, 0.7352, 0.9896], ["Ga", 0.2977, 0.4896, 0.0068], ["Ga", 0.5262, 0.2088, 0.0031], ["Ga", 0.7458, 0.01, 0.9923], ["Ga", 0.4746, 0.7653, 0.0009], ["Ga", 0.7313, 0.5059, 0.0073], ["O", 0.2108, 0.0499, 0.7921], ["O", 0.8431, 0.629, 0.9217], ["Hf", 0.3027, 0.206, 0.5383], ["O", 0.4458, 0.4766, 0.9094], ["O", 0.8849, 0.7989, 0.9633], ["O", 0.5922, 0.0995, 0.8957], ["Si", 0.6244, 0.0049, 0.5952], ["O", 0.7719, 0.2684, 0.7375], ["Hf", 0.0418, 0.6019, 0.5204], ["O", 0.563, 0.6701, 0.693], ["O", 0.3448, 0.6604, 0.5488], ["O", 0.6051, 0.1335, 0.4561], ["Hf", 0.5976, 0.5856, 0.5954], ["O", 0.5851, 0.499, 0.5463], ["O", 0.7341, 0.43, 0.8001], ["Si", 0.2936, 0.7199, 0.7727], ["Hf", 0.626, 0.2949, 0.7097], ["O", 0.6121, 0.8718, 0.7092], ["O", 0.7632, 0.9681, 0.8361], ["O", 0.3897, 0.8912, 0.9907], ["O", 0.2312, 0.9874, 0.6447], ["O", 0.9934, 0.6865, 0.8528], ["Si", 0.2087, 0.6565, 0.9423], ["O", 0.6191, 0.8565, 0.7907], ["O", 0.3825, 0.3816, 0.7698], ["Si", 0.461, 0.9688, 0.5314], ["Hf", 0.6101, 0.6257, 0.5022], ["Hf", 0.1013, 0.8243, 0.7421], ["Hf", 0.5837, 0.7398, 0.7559], ["Hf", 0.1169, 0.0696, 0.9165], ["O", 0.2798, 0.7798, 0.4871], ["Hf", 0.2509, 0.0833, 0.7371], ["Hf", 0.12, 0.3451, 0.6973], ["O", 0.4515, 0.2576, 0.7086], ["O", 0.198, 0.1401, 0.5864], ["O", 0.2231, 0.7046, 0.7309], ["O", 0.4854, 0.7151, 0.4946], ["Hf", 0.8986, 0.6662, 0.7228], ["O", 0.568, 0.2633, 0.7647], ["O", 0.3324, 0.4792, 0.849], ["Si", 0.9072, 0.255, 0.7407], ["Hf", 0.8793, 0.5954, 0.6189], ["Si", 0.5237, 0.5428, 0.6834], ["O", 0.6795, 0.3469, 0.9189], ["O", 0.3273, 0.7876, 0.6663], ["O", 0.8411, 0.6162, 0.8038], ["Hf", 0.8803, 0.031, 0.7883], ["O", 0.6754, 0.5141, 0.9595], ["O", 0.0822, 0.9621, 0.5422], ["O", 0.4232, 0.4271, 0.9899], ["O", 0.7628, 0.7581, 0.7347], ["O", 0.4136, 0.1649, 0.8574], ["O", 0.8142, 0.166, 0.8085], ["O", 0.3755, 0.0648, 0.5412], ["O", 0.4022, 0.8534, 0.5463], ["Si", 0.6352, 0.9262, 0.8295], ["O", 0.3636, 0.1699, 0.7723], ["Hf", 0.5633, 0.3669, 0.5134], ["O", 0.4483, 0.6602, 0.8732], ["Hf", 0.5261, 0.7674, 0.9059], ["O", 0.174, 0.4925, 0.6755], ["Hf", 0.3299, 0.7397, 0.5983], ["O", 0.9444, 0.336, 0.776], ["O", 0.7103, 0.5468, 0.8602], ["O", 0.1888, 0.0664, 0.8644], ["O", 0.634, 0.6189, 0.7887], ["O", 0.1389, 0.5319, 0.5567], ["O", 0.6747, 0.7671, 0.9346], ["O", 0.5378, 0.0919, 0.6105], ["O", 0.1479, 0.3088, 0.6392], ["O", 0.9972, 0.9651, 0.9154], ["Hf", 0.5323, 0.4176, 0.949], ["O", 0.1909, 0.2101, 0.7133], ["O", 0.3974, 0.5443, 0.6986], ["Si", 0.7463, 0.8831, 0.7163], ["Hf", 0.8491, 0.0006, 0.8866], ["Si", 0.9249, 0.2637, 0.9136], ["Hf", 0.2696, 0.6219, 0.6834], ["O", 0.2047, 0.8308, 0.5912], ["O", 0.4199, 0.7456, 0.7626], ["O", 0.6639, 0.6923, 0.5535], ["O", 0.5624, 0.0379, 0.8247], ["O", 0.0342, 0.5169, 0.808], ["Hf", 0.2791, 0.1644, 0.8283], ["O", 0.2094, 0.5732, 0.977], ["O", 0.8706, 0.9, 0.5492], ["O", 0.9469, 0.1334, 0.7494], ["O", 0.6153, 0.1818, 0.6725], ["O", 0.6375, 0.6141, 0.4428], ["Hf", 0.7731, 0.4851, 0.9069], ["O", 0.752, 0.0364, 0.5969], ["O", 0.2142, 0.9265, 0.7143], ["O", 0.9156, 0.2701, 0.9605], ["O", 0.1235, 0.6226, 0.4637], ["Si", 0.9823, 0.9021, 0.5225], ["O", 0.7687, 0.0212, 0.9396], ["Hf", 0.4665, 0.1235, 0.6602], ["O", 0.6019, 0.8554, 0.8657], ["O", 0.2601, 0.3322, 0.5807], ["O", 0.6532, 0.1333, 0.9876], ["O", 0.9716, 0.4936, 0.4878], ["O", 0.0409, 0.2069, 0.9036], ["O", 0.0744, 0.6923, 0.9405], ["O", 0.5997, 0.4521, 0.7036], ["Si", 0.2379, 0.2402, 0.6147], ["O", 0.8392, 0.7561, 0.604], ["O", 0.635, 0.8911, 0.6219], ["O", 0.783, 0.9682, 0.7487], ["O", 0.5226, 0.2537, 0.9527], ["O", 0.807, 0.9011, 0.6759], ["O", 0.4391, 0.2796, 0.5266], ["O", 0.3708, 0.0381, 0.7024], ["O", 0.2556, 0.7772, 0.9492], ["O", 0.9901, 0.7669, 0.5161], ["O", 0.2724, 0.6052, 0.792], ["Si", 0.3715, 0.5573, 0.883], ["Si", 0.801, 0.753, 0.9298], ["Si", 0.9709, 0.6358, 0.8114], ["O", 0.9515, 0.9565, 0.4814], ["O", 0.2103, 0.3014, 0.8225], ["Si", 0.7253, 0.555, 0.8137], ["O", 0.4957, 0.7177, 0.6138], ["O", 0.0263, 0.9346, 0.7756], ["O", 0.8541, 0.6179, 0.6727], ["O", 0.696, 0.3145, 0.4901], ["Hf", 0.1617, 0.4741, 0.6091], ["O", 0.2162, 0.8195, 0.7904], ["O", 0.009, 0.7656, 0.7019], ["Si", 0.5413, 0.1367, 0.8549], ["O", 0.9676, 0.3033, 0.7026], ["O", 0.4163, 0.886, 0.9135], ["O", 0.7382, 0.5308, 0.6095], ["O", 0.6064, 0.2456, 0.8424], ["Hf", 0.6778, 0.1828, 0.931], ["O", 0.1353, 0.8496, 0.8707], ["O", 0.5794, 0.9736, 0.5522], ["O", 0.0108, 0.5008, 0.62], ["O", 0.8483, 0.8295, 0.8931], ["O", 0.4371, 0.9435, 0.6522], ["O", 0.261, 0.6085, 0.6235], ["O", 0.0049, 0.7107, 0.7747], ["Si", 0.4348, 0.2706, 0.7545], ["O", 0.5162, 0.4807, 0.4779], ["Hf", 0.7049, 0.2754, 0.8], ["O", 0.8973, 0.3848, 0.8973], ["Hf", 0.1213, 0.9445, 0.8253], ["Hf", 0.8233, 0.7431, 0.5438], ["O", 0.4791, 0.6966, 0.956], ["O", 0.8306, 0.176, 0.8978], ["O", 0.2479, 0.9899, 0.9476], ["O", 0.9695, 0.0031, 0.8418], ["Hf", 0.0128, 0.7845, 0.8962], ["O", 0.5211, 0.5134, 0.6382], ["O", 0.4735, 0.953, 0.4859], ["Si", 0.3747, 0.7509, 0.5166], ["Si", 0.013, 0.4467, 0.7688], ["Hf", 0.1378, 0.9762, 0.5974], ["O", 0.9927, 0.964, 0.6198], ["O", 0.1138, 0.1253, 0.975], ["Si", 0.3335, 0.8836, 0.9485], ["Hf", 0.537, 0.8177, 0.6585], ["O", 0.2297, 0.2201, 0.4889], ["O", 0.9074, 0.6078, 0.5554], ["O", 0.259, 0.6024, 0.9043], ["O", 0.7535, 0.7183, 0.4894], ["O", 0.953, 0.5191, 0.737], ["Si", 0.3094, 0.9283, 0.6752], ["Hf", 0.2634, 0.4449, 0.8005], ["O", 0.1362, 0.4149, 0.7531], ["O", 0.3462, 0.2089, 0.6376], ["Hf", 0.8411, 0.9178, 0.6202]]}, "structure_after_r2scan": {"lattice_angstrom": [[12.272, 0.0, 0.0], [0.0, 12.272, 0.0], [0.0, 0.0, 34.897]], "sites_fractional": [["Ga", 0.9846, 0.9968, 0.4318], ["Ga", 0.245, 0.243, 0.4384], ["Ga", 0.0237, 0.525, 0.4419], ["Ga", 0.2189, 0.7277, 0.4444], ["Ga", 0.5292, 0.0189, 0.444], ["Ga", 0.6964, 0.2402, 0.4471], ["Ga", 0.5243, 0.524, 0.4271], ["Ga", 0.7394, 0.7265, 0.435], ["Sb", 0.1249, 0.3785, 0.3982], ["Sb", 0.3798, 0.1198, 0.3986], ["Sb", 0.1261, 0.8724, 0.3969], ["Sb", 0.365, 0.633, 0.3967], ["Sb", 0.6253, 0.3701, 0.3915], ["Sb", 0.8633, 0.1434, 0.4003], ["Sb", 0.6266, 0.8767, 0.3978], ["Sb", 0.885, 0.6228, 0.3946], ["Ga", 0.9978, 0.2494, 0.3531], ["Ga", 0.251, 0.0007, 0.3524], ["Ga", 0.0012, 0.7524, 0.3507], ["Ga", 0.252, 0.5006, 0.3521], ["Ga", 0.4945, 0.2466, 0.3508], ["Ga", 0.752, 0.0034, 0.3538], ["Ga", 0.4997, 0.7534, 0.3529], ["Ga", 0.754, 0.5007, 0.3511], ["Sb", 0.125, 0.125, 0.3077], ["Sb", 0.375, 0.375, 0.3077], ["Sb", 0.125, 0.625, 0.3077], ["Sb", 0.375, 0.875, 0.3077], ["Sb", 0.625, 0.125, 0.3077], ["Sb", 0.875, 0.375, 0.3077], ["Sb", 0.625, 0.625, 0.3077], ["Sb", 0.875, 0.875, 0.3077], ["Ga", 0.0, 0.0, 0.2637], ["Ga", 0.25, 0.25, 0.2637], ["Ga", 0.0, 0.5, 0.2637], ["Ga", 0.25, 0.75, 0.2637], ["Ga", 0.5, 0.0, 0.2637], ["Ga", 0.75, 0.25, 0.2637], ["Ga", 0.5, 0.5, 0.2637], ["Ga", 0.75, 0.75, 0.2637], ["Sb", 0.125, 0.375, 0.2198], ["Sb", 0.375, 0.125, 0.2198], ["Sb", 0.125, 0.875, 0.2198], ["Sb", 0.375, 0.625, 0.2198], ["Sb", 0.625, 0.375, 0.2198], ["Sb", 0.875, 0.125, 0.2198], ["Sb", 0.625, 0.875, 0.2198], ["Sb", 0.875, 0.625, 0.2198], ["Ga", 0.0, 0.25, 0.1758], ["Ga", 0.25, 0.0, 0.1758], ["Ga", 0.0, 0.75, 0.1758], ["Ga", 0.25, 0.5, 0.1758], ["Ga", 0.5, 0.25, 0.1758], ["Ga", 0.75, 0.0, 0.1758], ["Ga", 0.5, 0.75, 0.1758], ["Ga", 0.75, 0.5, 0.1758], ["Sb", 0.125, 0.125, 0.1319], ["Sb", 0.375, 0.375, 0.1319], ["Sb", 0.125, 0.625, 0.1319], ["Sb", 0.375, 0.875, 0.1319], ["Sb", 0.625, 0.125, 0.1319], ["Sb", 0.875, 0.375, 0.1319], ["Sb", 0.625, 0.625, 0.1319], ["Sb", 0.875, 0.875, 0.1319], ["Ga", 0.9992, 0.9947, 0.0866], ["Ga", 0.2497, 0.2508, 0.0875], ["Ga", 0.0088, 0.49, 0.0862], ["Ga", 0.2427, 0.7575, 0.0881], ["Ga", 0.505, 0.992, 0.0854], ["Ga", 0.7579, 0.2437, 0.088], ["Ga", 0.4986, 0.5031, 0.0905], ["Ga", 0.752, 0.7515, 0.0854], ["Sb", 0.1324, 0.3687, 0.0394], ["Sb", 0.367, 0.1179, 0.0439], ["Sb", 0.1151, 0.8702, 0.0381], ["Sb", 0.3793, 0.6374, 0.0512], ["Sb", 0.6185, 0.3667, 0.0492], ["Sb", 0.8756, 0.1155, 0.0423], ["Sb", 0.6303, 0.8718, 0.0378], ["Sb", 0.8837, 0.6189, 0.0409], ["Ga", 0.0084, 0.2272, 0.9978], ["Ga", 0.2086, 0.0356, 0.0002], ["Ga", 0.9933, 0.7384, 0.9896], ["Ga", 0.2868, 0.4957, 0.0078], ["Ga", 0.5179, 0.219, 0.0055], ["Ga", 0.7342, 0.0174, 0.9931], ["Ga", 0.4716, 0.7683, 0.0009], ["Ga", 0.7267, 0.5086, 0.0088], ["O", 0.1984, 0.0744, 0.7929], ["O", 0.8347, 0.636, 0.9218], ["Hf", 0.2897, 0.2228, 0.539], ["O", 0.4342, 0.4848, 0.9112], ["O", 0.8887, 0.8059, 0.9602], ["O", 0.5779, 0.1161, 0.8962], ["Si", 0.6132, 0.0255, 0.5965], ["O", 0.7629, 0.293, 0.7396], ["Hf", 0.0322, 0.6189, 0.52], ["O", 0.5509, 0.6918, 0.6947], ["O", 0.3444, 0.6753, 0.5497], ["O", 0.6367, 0.111, 0.455], ["Hf", 0.5871, 0.6098, 0.5954], ["O", 0.5788, 0.5177, 0.5476], ["O", 0.7339, 0.4534, 0.8042], ["Si", 0.2844, 0.7418, 0.7762], ["Hf", 0.6178, 0.3182, 0.7105], ["O", 0.6027, 0.893, 0.7107], ["O", 0.7525, 0.9862, 0.8368], ["O", 0.388, 0.8952, 0.9919], ["O", 0.2178, 0.0112, 0.6468], ["O", 0.0042, 0.7284, 0.8521], ["Si", 0.2023, 0.6628, 0.9426], ["O", 0.6114, 0.8745, 0.7913], ["O", 0.3702, 0.4069, 0.7685], ["Si", 0.4484, 0.9873, 0.5323], ["Hf", 0.6032, 0.6394, 0.5022], ["Hf", 0.093, 0.8472, 0.7445], ["Hf", 0.575, 0.7563, 0.7577], ["Hf", 0.1087, 0.0697, 0.9161], ["O", 0.2722, 0.7889, 0.4875], ["Hf", 0.2391, 0.1099, 0.7385], ["Hf", 0.1087, 0.3726, 0.6989], ["O", 0.4432, 0.2817, 0.7089], ["O", 0.184, 0.1624, 0.5881], ["O", 0.2166, 0.7281, 0.7341], ["O", 0.4804, 0.7318, 0.4939], ["Hf", 0.892, 0.6903, 0.7221], ["O", 0.5581, 0.2911, 0.7657], ["O", 0.3301, 0.4911, 0.8484], ["Si", 0.8984, 0.2776, 0.7429], ["Hf", 0.8699, 0.617, 0.6177], ["Si", 0.5109, 0.5659, 0.6838], ["O", 0.6678, 0.3565, 0.9206], ["O", 0.3228, 0.8143, 0.6696], ["O", 0.8303, 0.647, 0.8148], ["Hf", 0.872, 0.051, 0.7902], ["O", 0.6688, 0.5225, 0.9615], ["O", 0.0742, 0.9791, 0.5434], ["O", 0.415, 0.4356, 0.9918], ["O", 0.7541, 0.7766, 0.735], ["O", 0.4043, 0.1875, 0.8565], ["O", 0.8031, 0.1861, 0.8095], ["O", 0.3616, 0.081, 0.5437], ["O", 0.3921, 0.8693, 0.5458], ["Si", 0.6255, 0.9424, 0.8305], ["O", 0.3547, 0.1943, 0.7725], ["Hf", 0.5518, 0.3829, 0.5163], ["O", 0.4435, 0.6692, 0.8741], ["Hf", 0.5227, 0.7755, 0.9064], ["O", 0.1606, 0.5209, 0.6775], ["Hf", 0.3235, 0.7597, 0.5977], ["O", 0.9361, 0.3576, 0.7785], ["O", 0.6906, 0.5617, 0.8644], ["O", 0.1807, 0.0937, 0.8642], ["O", 0.6279, 0.6387, 0.7914], ["O", 0.1317, 0.5572, 0.5573], ["O", 0.6704, 0.7786, 0.9365], ["O", 0.5304, 0.1161, 0.6119], ["O", 0.1401, 0.3343, 0.641], ["O", 0.9749, 0.981, 0.9202], ["Hf", 0.5228, 0.4285, 0.9507], ["O", 0.1827, 0.2407, 0.716], ["O", 0.3841, 0.5676, 0.6988], ["Si", 0.7366, 0.9029, 0.7177], ["Hf", 0.835, 0.0139, 0.8886], ["Si", 0.9162, 0.2708, 0.916], ["Hf", 0.2576, 0.6483, 0.6847], ["O", 0.1998, 0.8537, 0.5933], ["O", 0.4115, 0.7648, 0.7663], ["O", 0.6544, 0.7133, 0.5532], ["O", 0.5494, 0.0518, 0.8259], ["O", 0.0186, 0.5438, 0.8106], ["Hf", 0.2678, 0.1901, 0.8284], ["O", 0.1987, 0.5772, 0.9768], ["O", 0.8615, 0.9198, 0.5465], ["O", 0.9367, 0.1552, 0.7512], ["O", 0.6068, 0.203, 0.6744], ["O", 0.6336, 0.6194, 0.4436], ["Hf", 0.7626, 0.4926, 0.9086], ["O", 0.7417, 0.0547, 0.5969], ["O", 0.2047, 0.951, 0.7165], ["O", 0.9085, 0.2792, 0.9629], ["O", 0.1163, 0.6331, 0.4638], ["Si", 0.9767, 0.9199, 0.5218], ["O", 0.7496, 0.0282, 0.9402], ["Hf", 0.4564, 0.1484, 0.6611], ["O", 0.5951, 0.8679, 0.8663], ["O", 0.2468, 0.3545, 0.5808], ["O", 0.6434, 0.1412, 0.9897], ["O", 0.966, 0.5041, 0.4891], ["O", 0.0297, 0.2096, 0.9058], ["O", 0.0705, 0.704, 0.9402], ["O", 0.5873, 0.4748, 0.7038], ["Si", 0.2262, 0.2642, 0.6154], ["O", 0.8295, 0.7779, 0.6034], ["O", 0.6226, 0.9147, 0.6246], ["O", 0.777, 0.986, 0.7502], ["O", 0.5127, 0.264, 0.9551], ["O", 0.7983, 0.9202, 0.6772], ["O", 0.4256, 0.2968, 0.5276], ["O", 0.3593, 0.0648, 0.7037], ["O", 0.2542, 0.7799, 0.9521], ["O", 0.9845, 0.7845, 0.516], ["O", 0.259, 0.6291, 0.7962], ["Si", 0.3656, 0.5669, 0.8835], ["Si", 0.7953, 0.7608, 0.9292], ["Si", 0.9613, 0.6659, 0.8144], ["O", 0.9535, 0.9738, 0.4802], ["O", 0.1965, 0.3258, 0.8218], ["Si", 0.7167, 0.5774, 0.8187], ["O", 0.4856, 0.7431, 0.6154], ["O", 0.0192, 0.9578, 0.7779], ["O", 0.8525, 0.6427, 0.6717], ["O", 0.6743, 0.3188, 0.4908], ["Hf", 0.1537, 0.4987, 0.6094], ["O", 0.2069, 0.8418, 0.7942], ["O", 0.0078, 0.7872, 0.7029], ["Si", 0.5309, 0.1543, 0.8548], ["O", 0.9579, 0.3274, 0.7048], ["O", 0.4115, 0.891, 0.915], ["O", 0.7255, 0.5559, 0.6115], ["O", 0.5996, 0.2607, 0.8422], ["Hf", 0.664, 0.1927, 0.9329], ["O", 0.1279, 0.8995, 0.8813], ["O", 0.5652, 0.9929, 0.5541], ["O", 0.0029, 0.5239, 0.6197], ["O", 0.8386, 0.8396, 0.8927], ["O", 0.4263, 0.9717, 0.6534], ["O", 0.2514, 0.6334, 0.6247], ["O", 0.9895, 0.7345, 0.7755], ["Si", 0.4254, 0.2956, 0.7547], ["O", 0.508, 0.4938, 0.4795], ["Hf", 0.6982, 0.2994, 0.8008], ["O", 0.8875, 0.3923, 0.8996], ["Hf", 0.1149, 0.9675, 0.8278], ["Hf", 0.8139, 0.7635, 0.5428], ["O", 0.4769, 0.6991, 0.9559], ["O", 0.8184, 0.186, 0.9009], ["O", 0.2417, 0.9927, 0.9488], ["O", 0.9602, 0.0197, 0.8445], ["Hf", 0.0055, 0.8114, 0.9005], ["O", 0.5091, 0.5388, 0.6385], ["O", 0.4609, 0.9753, 0.4868], ["Si", 0.3698, 0.765, 0.5164], ["Si", 0.998, 0.4727, 0.7715], ["Hf", 0.1271, 0.997, 0.5987], ["O", 0.9818, 0.9804, 0.6205], ["O", 0.1078, 0.1287, 0.975], ["Si", 0.3291, 0.8883, 0.9502], ["Hf", 0.5218, 0.8422, 0.6609], ["O", 0.2235, 0.23, 0.4885], ["O", 0.8972, 0.6273, 0.555], ["O", 0.2521, 0.6117, 0.904], ["O", 0.748, 0.7286, 0.4889], ["O", 0.9303, 0.5429, 0.7408], ["Si", 0.2988, 0.9547, 0.6771], ["Hf", 0.2532, 0.4671, 0.8007], ["O", 0.1211, 0.4461, 0.7545], ["O", 0.3367, 0.2331, 0.6371], ["Hf", 0.8295, 0.9368, 0.6214]]}, "definitions": "The barrier for holes is the channel's valence edge less the insulator's, and that for electrons is the insulator's conduction edge less the channel's. By our own rule, the glass's valence edge passes over one filled level for every 20 anions, which in oxides usually puts it 0.2 to 0.7 eV under the highest, and with nitrogen can put it further. Its conduction edge passes over up to as many empty levels that are spread over fewer than ten atoms.", "run_times": ["r²SCAN and HSE06 on the channel's crystal in our DFT code (8 atoms): 64 s on 16 vCPUs (AMD EPYC).", "melt, quench and vibrations of the glass with PET-MAD, 6 runs (105 atoms): 1,187 to 1,259 s each on 4 vCPUs (Intel Xeon).", "r²SCAN relaxation of the glass in our DFT code, 6 runs (105 atoms): 178 to 429 s each on 16 vCPUs (AMD EPYC, Intel Xeon).", "levels of the glass in our DFT code, once with HSE06 and twice with dielectric-dependent PBE0, 6 runs (105 atoms): 356 to 573 s each on 16 vCPUs (AMD EPYC, Intel Xeon).", "melt and quench of the insulator on the channel with PET-MAD, 10 runs (259 atoms): 1,084 to 1,282 s each on 16 vCPUs (AMD EPYC).", "r²SCAN relaxation of the stack in our DFT code, 10 runs (259 atoms): 357 to 1,014 s each on 16 vCPUs (AMD EPYC, Intel Xeon)."]}